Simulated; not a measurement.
{"title": "Further dissociation, on bare wurtzite ZnO(10-10): first SiH₃(NiPr₂) dissociates at its bond to NiPr₂; and in this step the fragment gives H to the face", "sort": "further dissociation", "process": "Steps of this sort occur in chemical vapour and atomic layer deposition. These molecules and this surface are one of many combinations that were calculated for comparison, and need not be a working process.", "equation": "SiH₃* → SiH₂* + H*", "notation": "A star marks what is bound to the surface. NiPr₂ is diisopropylamido.", "surface": "bare wurtzite ZnO(10-10), carrying the product of SiH₃(NiPr₂) → SiH₃* + NiPr₂*. Its Si atom is bonded to one O of the face's own", "molecules": ["SiH₃(NiPr₂), (diisopropylamino)silane (DIPAS)"], "series": [{"series": "on several surfaces: first SiH₃(NiPr₂) dissociates at its bond to NiPr₂; and in this step the fragment gives H to the face", "what_changes": "the surface", "here": "bare wurtzite ZnO(10-10)"}], "method": {"slab": "The slab was cut from the bulk crystal, with 4 bilayers, of which the lowest 2 are held. Its back is bare and relaxed. The cell has r²SCAN+rVV10's own lattice constants. For this record DFT relaxed all but the 64 held atoms of the slab's 153 (Zn₆₄SiC₆H₁₇NO₆₄), in a periodic cell of 12.90 by 10.39 Å at 90° (1.34 nm²) that is 27.5 Å high.", "dft": "Plane-wave PAW DFT in our DFT code, with a cutoff of 540 eV (around which the plane waves fade out), the Γ point alone, Gaussian smearing of 0.01 eV and a dipole correction. Structures were converged on r²SCAN+rVV10's own forces, to 0.03 eV/Å unless a doubt says otherwise, by our optimiser, in which a learned potential only chooses the next point. Each energy is then a single point with a search for lower electronic states, magnetic ones included. The values in HSE06-D3(BJ), rev-vdW-DF2 and RPBE are such single points on r²SCAN+rVV10's structures, and not those methods' own minima or saddles. RPBE has no dispersion term, so can put a state that dispersion binds, as it does a large adsorbed molecule, far too high.", "search": "Paths were searched with the potential PET-MAD (PET-MAD-S 1.6, learned from r²SCAN without spin), with D3(BJ) added. From 27 choices of reacting atoms it relaxed 201 poses with the bonds half made, tried to climb from 34 of them to saddles, and drove the bonds from 20 other starts, and found 19 paths, repeats included. The choices were of these sorts: towards a Zn atom bonded to three O, with the Si brought to an O atom bonded to four Zn; towards a Zn atom bonded to three O, with the Si brought to an O atom bonded to three Zn. A second learned potential made 168 further searches for saddles. The path that is given began as the second potential's proposal. 10 of the lowest paths were then tried in DFT. The record gives one that runs downhill from the gas if there is one, and otherwise the lowest, preferring those without side reactions. Each saddle has a negative curvature in DFT, and was followed down on both sides. A lower path, or another reaction altogether, may exist.", "zero_point_terms": "They are harmonic, from the vibrations of 13 atoms at and around the reacting bonds, with all the others held. Each is for r²SCAN+rVV10's own states, and needn't suit a method whose value is between others."}, "known_errors": ["This sort of step hasn't been checked against measurements. Where 17 of our saddles' energies from the gas were set against experiments, mostly for small molecules on silicon and metals, r²SCAN+rVV10 was off by 0.38 eV on average (70% of their mean size), and too low in 16. On the same structures the error was 0.30 eV (55%) in rev-vdW-DF2, 0.28 eV (51%) in RPBE.", "In 97 random steps of this kind, searched with one potential, a second search with twice the tries found a path more than 0.1 eV lower, or one with no barrier, in 16, where barriers averaged 0.9 eV. Three slower ones hadn't ended, and neither search can find a mechanism that wasn't among its routes.", "On our structures, mostly of non-metals, VASP's single points repeated 133 of r²SCAN+rVV10's barriers to 0.008 eV on average (1% of their mean size), and 159 reaction energies to 0.012 eV (1%). A finer k-mesh moved such values by under 0.01 eV on average (under 1%), and by 0.17 eV at most.", "Energies are electronic ones, extrapolated to no smearing, with no zero-point, thermal or entropy terms and no spin–orbit coupling. They hold for this slab and coverage, and the slab's size wasn't varied for this case."], "reacting_bonds": {"site_and_mechanism": "towards a Zn atom bonded to three O, with the Si brought to an O atom bonded to three Zn", "bonds_to_form": ["H130–Zn117", "Si129–O126"], "bonds_to_break": ["Si129–H130"]}, "outcome": "Two saddles were found on the path.", "values": [{"quantity": "barrier", "definition": "The energy of saddle 1 less that of the surface before the step. It's the path's largest rise from a minimum to a later saddle. The path itself starts 0.03 eV above the latter, and no barrier between those two was calculated.", "eV": {"r²SCAN+rVV10": 0.3, "HSE06-D3(BJ)": 0.09, "rev-vdW-DF2": 0.38, "RPBE": 0.56}, "agreement": "The slab's 3 methods with dispersion span 0.29 eV, or 97% of r²SCAN+rVV10's value.", "zero_point_term_to_add_eV": {"r²SCAN+rVV10": -0.01}}, {"quantity": "reverse barrier", "definition": "The energy of saddle 1 less that of the path's end. It's the largest such rise on the way back from the path's end.", "eV": {"r²SCAN+rVV10": 0.67, "HSE06-D3(BJ)": 0.63, "rev-vdW-DF2": 0.63, "RPBE": 0.66}, "agreement": "The slab's 3 methods with dispersion span 0.04 eV, or 6% of r²SCAN+rVV10's value.", "zero_point_term_to_add_eV": {"r²SCAN+rVV10": 0.03}}, {"quantity": "reaction energy", "definition": "The energy of the path's end less that of the surface before the step. It's negative where the step releases energy. The product is the minimum in which this path ends, and may not be the lowest.", "eV": {"HSE06-D3(BJ)": -0.53, "rev-vdW-DF2": -0.25, "RPBE": -0.1}, "zero_point_term_to_add_eV": {"r²SCAN+rVV10": -0.04}}, {"quantity": "reaction energy to the lowest product found", "definition": "The same equation's energy, to the lowest product of a separate search over sites and conformers, which a learned potential proposed and DFT relaxed. No path to that product was calculated. This case's series take this value. Its route or site, before it relaxed: towards a Zn atom bonded to three O, with the Si brought to an O atom bonded to three Zn. In it Zn118 is bonded to H131, O112 and O110; O126 is bonded to Si129 and Zn117; Si129 is bonded to H132, H130, O126, O128 and Zn119; H131 is bonded to Zn118, Zn102 and Zn104.", "eV": {"HSE06-D3(BJ)": -0.79, "rev-vdW-DF2": -0.47, "RPBE": -0.51}}], "rate_constants": {"about": "log₁₀ of rates in s⁻¹ over one saddle at one site, by harmonic transition-state theory. Each takes its method's energies, and r²SCAN+rVV10's quantum vibrations of the atoms that the zero-point terms cover, with those under 50 cm⁻¹ raised to that. The spread is that of the methods with dispersion. It isn't the whole error, since tunnelling, other paths, anharmonic motion and the other atoms' entropy are left out. None is given where a barrier is too low for the theory, or from a molecule that the method binds by under 3kT. They haven't been checked against measurements, and aren't rates of growth or etching.", "tables": [{"of": "From the surface before the step over saddle 1.", "rates": [{"celsius": 100, "log10_per_second": {"r²SCAN+rVV10": 8.0, "HSE06-D3(BJ)": 10.9, "rev-vdW-DF2": 7.0, "RPBE": 4.5}, "spread_in_decades": 3.9}, {"celsius": 200, "log10_per_second": {"r²SCAN+rVV10": 8.8, "HSE06-D3(BJ)": 11.1, "rev-vdW-DF2": 8.0, "RPBE": 6.1}, "spread_in_decades": 3.1}, {"celsius": 300, "log10_per_second": {"r²SCAN+rVV10": 9.4, "HSE06-D3(BJ)": 11.2, "rev-vdW-DF2": 8.7, "RPBE": 7.1}, "spread_in_decades": 2.5}, {"celsius": 400, "log10_per_second": {"r²SCAN+rVV10": 9.7, "HSE06-D3(BJ)": 11.3, "rev-vdW-DF2": 9.1, "RPBE": 7.8}, "spread_in_decades": 2.2}]}, {"of": "Backwards from the path's end over saddle 1.", "rates": [{"celsius": 100, "log10_per_second": {"r²SCAN+rVV10": 2.6, "HSE06-D3(BJ)": 3.2, "rev-vdW-DF2": 3.1, "RPBE": 2.7}, "spread_in_decades": 0.6}, {"celsius": 200, "log10_per_second": {"r²SCAN+rVV10": 4.5, "HSE06-D3(BJ)": 5.0, "rev-vdW-DF2": 5.0, "RPBE": 4.6}, "spread_in_decades": 0.5}, {"celsius": 300, "log10_per_second": {"r²SCAN+rVV10": 5.8, "HSE06-D3(BJ)": 6.2, "rev-vdW-DF2": 6.1, "RPBE": 5.9}, "spread_in_decades": 0.4}, {"celsius": 400, "log10_per_second": {"r²SCAN+rVV10": 6.7, "HSE06-D3(BJ)": 7.0, "rev-vdW-DF2": 7.0, "RPBE": 6.7}, "spread_in_decades": 0.3}]}]}, "states": {"about": "All of these are r²SCAN+rVV10's, unless a key names another method. An atom's number is its place in the cell, and a bonded neighbour is any atom within about 1.3 times the sum of the covalent radii, which at a saddle can be a mere contact. Energies count from the surface before the step, with any arriving gas far away. An imaginary wavenumber is from DFT's curvature along a direction that the optimiser's model gave, so its size is a lower limit. Stiff vibrations are the harmonic ones above 1300 cm⁻¹, of the atoms around the reacting bonds alone. Atoms' moments are Hirshfeld's. A slab's gap and edges are those of the whole thin slab at its k-points, surface states and underside included, so they aren't the material's own. The dipole is the whole cell's, and is positive where its positive end is on top.", "in_order": [{"state": "the surface before the step", "is": "a minimum", "energy_eV": 0.0, "lengths_Å": {"H130–Zn117": 3.78, "Si129–O126": 3.66, "Si129–H130": 1.51}, "stiff_vibrations_per_cm": [2026, 2239, 2264], "bonded_neighbours_Å": {"Zn117": "O125 1.84, O109 1.91, O111 1.93", "O126": "Zn118 1.85, Zn104 1.89, Zn102 1.95", "Si129": "H132 1.48, H131 1.48, H130 1.51, O128 1.65", "H130": "Si129 1.51"}, "bader_charges_e": {"Zn117": 1.23, "O126": -1.25, "Si129": 2.92, "H130": -0.7}, "moments_muB": {"cell": 0.0, "N136": 0.35}, "gap_eV": {"r²SCAN+rVV10": 0.04, "HSE06-D3(BJ)": 0.1}, "dipole_e_Å": 0.68}, {"state": "the path's start", "is": "a minimum", "energy_eV": 0.03, "lengths_Å": {"H130–Zn117": 2.81, "Si129–O126": 3.23, "Si129–H130": 1.48}, "other_bonds_since_the_reactants": "Zn120–N136 formed"}, {"state": "saddle 1", "is": "a saddle", "energy_eV": 0.3, "lengths_Å": {"H130–Zn117": 2.08, "Si129–O126": 2.36, "Si129–H130": 1.52}, "angles_deg": {"Si129–H130–Zn117": 133, "H130–Si129–O126": 71}, "imaginary_wavenumber_per_cm": 135, "stiff_vibrations_per_cm": [1716, 1907, 2249], "bonded_neighbours_Å": {"Zn117": "O125 1.86, O109 1.94, O111 1.95", "O126": "Zn118 1.89, Zn104 1.95, Zn102 2.00", "Si129": "H131 1.48, H130 1.52, H132 1.57, O128 1.68, Zn119 2.90", "H130": "Si129 1.52"}, "bader_charges_e": {"Zn117": 1.24, "O126": -1.28, "Si129": 2.91, "H130": -0.68}, "gap_eV": {"r²SCAN+rVV10": 1.22, "HSE06-D3(BJ)": 2.25}, "other_bonds_since_the_reactants": "Zn119–H132 and Zn120–N136 formed"}, {"state": "intermediate 1", "is": "a minimum", "energy_eV": 0.04, "lengths_Å": {"H130–Zn117": 1.79, "Si129–O126": 1.79, "Si129–H130": 1.63}, "other_bonds_since_the_reactants": "Zn119–H132 and Zn120–N136 formed"}, {"state": "saddle 2", "is": "a saddle", "energy_eV": 0.18, "lengths_Å": {"H130–Zn117": 1.62, "Si129–O126": 1.73, "Si129–H130": 2.08}, "angles_deg": {"Si129–H130–Zn117": 116, "H130–Si129–O126": 79}, "imaginary_wavenumber_per_cm": 228, "stiff_vibrations_per_cm": [1502, 1985, 2225], "bonded_neighbours_Å": {"Zn117": "H130 1.62, O125 1.89, O109 2.04, O111 2.11", "O126": "Si129 1.73, Zn118 1.97, Zn104 2.11, Zn102 2.17", "Si129": "H131 1.48, H132 1.51, O128 1.73, O126 1.73, Zn104 2.51", "H130": "Zn117 1.62"}, "bader_charges_e": {"Zn117": 1.14, "O126": -1.48, "Si129": 2.97, "H130": -0.46}, "gap_eV": {"r²SCAN+rVV10": 1.22, "HSE06-D3(BJ)": 2.23}, "dipole_e_Å": 0.25, "other_bonds_since_the_reactants": "Zn120–N136 formed"}, {"state": "the path's end", "is": "a minimum", "lengths_Å": {"H130–Zn117": 1.54, "Si129–O126": 1.67, "Si129–H130": 3.27}, "stiff_vibrations_per_cm": [1848, 2133, 2299], "bonded_neighbours_Å": {"Zn117": "H130 1.54, O125 1.91, O109 2.11, O111 2.15", "O126": "Si129 1.67, Zn118 2.02, Zn104 2.13, Zn102 2.22", "Si129": "H132 1.47, H131 1.50, O128 1.66, O126 1.67, Zn104 2.58", "H130": "Zn117 1.54"}, "bader_charges_e": {"Zn117": 1.04, "O126": -1.51, "Si129": 3.05}, "gap_eV": {"r²SCAN+rVV10": 1.32, "HSE06-D3(BJ)": 2.3}, "dipole_e_Å": 0.23, "other_bonds_since_the_reactants": "Zn120–N136 formed"}]}, "structures": {"about": "Positions in Å of the reacting groups and the atoms that hold them, with the vacuum along +z. The slab is periodic in its plane, so two bonded atoms may be printed a cell apart. The minima and saddles are r²SCAN+rVV10's.", "the path's start": "Zn102 6.43 -0.04 14.53; Zn104 9.52 -0.02 14.30; O109 6.49 1.94 14.37; O111 9.68 1.93 14.28; Zn117 8.10 2.81 14.94; Zn118 8.12 -2.52 15.01; Zn119 11.30 2.73 14.95; O125 8.10 4.63 15.28; O126 8.06 -0.68 15.31; O128 11.16 -0.47 15.52; Si129 10.69 0.35 16.88; H130 9.40 1.05 16.70; H131 10.54 -0.55 18.04; H132 11.68 1.45 17.13", "saddle 1": "Zn102 6.48 -0.02 14.58; Zn104 9.51 0.02 14.02; O109 6.50 1.95 14.40; O111 9.70 1.94 14.22; Zn117 8.14 2.73 15.08; Zn118 8.15 -2.46 15.01; Zn119 11.28 2.63 15.19; O125 8.11 4.57 15.30; O126 8.22 -0.60 15.35; O128 10.94 -0.44 15.44; Si129 10.00 0.41 16.54; H130 8.82 1.38 16.50; H131 9.82 -0.35 17.79; H132 11.02 1.58 16.78", "saddle 2": "Zn102 6.45 0.07 14.54; Zn104 9.76 0.13 13.88; O109 6.47 1.99 14.39; O111 9.63 1.98 14.25; Zn117 8.06 2.61 15.50; Zn118 8.17 -2.42 14.97; Zn119 11.22 2.70 15.05; O125 8.09 4.48 15.28; O126 8.38 -0.50 15.35; O128 10.92 -0.59 15.40; Si129 9.65 0.05 16.39; H130 8.21 1.53 16.69; H131 9.45 -0.71 17.64; H132 10.40 1.32 16.72", "the path's end": "Zn102 6.45 0.06 14.55; Zn104 9.66 0.20 14.05; O109 6.52 1.98 14.38; O111 9.61 2.05 14.35; Zn117 8.03 2.79 15.61; Zn118 8.13 -2.70 14.93; Zn119 11.26 2.78 14.96; O125 8.08 4.65 15.21; O126 8.32 -0.75 15.42; O128 10.95 -0.64 15.44; Si129 9.64 -0.73 16.45; H130 7.97 2.04 16.96; H131 9.65 -2.06 17.14; H132 9.58 0.36 17.43"}, "run_times": ["search for the lowest product with the learned potential PET-MAD and D3(BJ), 2 runs (153 atoms): 649 to 860 s each on 16 vCPUs (AMD EPYC, Intel Xeon).", "first guesses at the step's saddles with the learned potential PET-MAD and D3(BJ), 2 runs (153 atoms): 807 to 900 s each on 16 vCPUs (AMD EPYC).", "relaxations with a learned potential, and not DFT, 2 runs (153 atoms): 37 to 90 s each on one shared H100.", "checks of the proposed structures with the learned potential PET-MAD and D3(BJ), 3 runs (153 atoms): 21 to 211 s each on 8 vCPUs (AMD EPYC, Intel Xeon).", "r²SCAN+rVV10 relaxation in our DFT code, with the learned potential PET-MAD choosing the steps, 13 runs (128 to 153 atoms): 35 to 524 s each on 16 vCPUs (AMD EPYC, Intel Xeon).", "r²SCAN+rVV10 single point in our DFT code, with a search for lower electronic states, 18 runs (128 to 153 atoms): 58 to 553 s each on 16 vCPUs (AMD EPYC, AMD EPYC 9755, Intel Xeon).", "r²SCAN+rVV10 relaxation of a molecule in our DFT code, with the learned potential PET-MAD choosing the steps (25 atoms): 45 s on 8 vCPUs (AMD EPYC).", "r²SCAN+rVV10 single point of a molecule in our DFT code, with a search for lower electronic states (25 atoms): 52 s on 8 vCPUs (AMD EPYC).", "search for the step's paths with the learned potential PET-MAD and D3(BJ) (153 atoms): 5,566 s on 16 vCPUs (AMD EPYC).", "searches for saddles and their ends with a learned potential, and not DFT, 3 runs (153 atoms): 23 to 264 s each on one shared H100.", "turning groups about their bonds, with no energies: 2 s on 4 vCPUs (AMD EPYC).", "r²SCAN+rVV10 search for saddles and their ends in our DFT code, with the learned potential PET-MAD choosing the steps (153 atoms): 4,973 s on 16 vCPUs (AMD EPYC).", "rev-vdW-DF2 single point in our DFT code, with a search for lower electronic states, 2 runs (153 atoms): 107 to 170 s each on 16 vCPUs (Intel Xeon).", "RPBE single point in our DFT code, with a search for lower electronic states, 2 runs (153 atoms): 106 to 119 s each on 16 vCPUs (AMD EPYC, Intel Xeon).", "HSE06-D3(BJ) single point in our DFT code, with a search for lower electronic states, 2 runs (153 atoms): 17 to 29 s each on one H100.", "ωB97M-V single point in our DFT code, with a search for lower electronic states (153 atoms): 37 s on one H100.", "rev-vdW-DF2 single points on 3 structures in our DFT code, with a search for lower electronic states (153 atoms): 268 s on 16 vCPUs (Intel Xeon).", "RPBE single points on 3 structures in our DFT code, with a search for lower electronic states (153 atoms): 199 s on 16 vCPUs (Intel Xeon).", "HSE06-D3(BJ) single points on 3 structures in our DFT code, with a search for lower electronic states (153 atoms): 83 s on one H100.", "r²SCAN+rVV10 force constants by finite differences in our DFT code, 4 runs (153 atoms): 634 to 8,827 s each on 16 vCPUs (AMD EPYC, Intel Xeon)."]}